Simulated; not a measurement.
{"formula": "La2(CN2)NBr", "space_group": "Cmmm", "property": "electric field gradients and quadrupole couplings", "method": {"name": "r²SCAN", "program": "dft", "known_error": "In our tests on 74 crystals, 83 quadrupole couplings of various elements lay typically 10% from the measured ones, and within 25% four times in five, though small ones can be far off."}, "notes": ["The gradients are for atoms at rest. Vzz is the tensor's principal value of largest size. A coupling is the size of eQVzz/h, for the isotope's tabulated quadrupole moment Q (Stone, IAEA, INDC(NDS)-0833, 2021). A site's number counts its element's sites in the structure's order.", "The remaining notes are on the crystal's structure and ground state.", "The gap in r²SCAN is typically 20 to 30% too narrow, by our tests."], "caution": "Some of these results are doubtful; see the notes after them.", "structure": {"cell": {"a": 9.714, "b": 13.653, "c": 3.97}, "sites": [["La", "4g", 0.2165, 0, 0], ["La", "4j", 0, 0.3634, 0.5], ["C", "4e", 0.25, 0.25, 0], ["N", "4h", 0.3463, 0, 0.5], ["N", "8p", 0.1739, 0.3219, 0], ["Br", "4j", 0, 0.1258, 0.5]], "relaxed_in": "r²SCAN", "starting_structure": "a calculated one, made by putting other elements into a structure from the Materials Project or the Crystallography Open Database and relaxing it with the learned potential PET-OMat"}, "values": {"sites": {"La1": {"Vzz_1e21_V_per_m2": -15.5, "asymmetry": 0.37, "isotope": "139La", "quadrupole_coupling_size_MHz": 77.2, "highest_NQR_line_MHz": 16.3}, "La2": {"Vzz_1e21_V_per_m2": 9.6, "asymmetry": 0.82, "isotope": "139La", "quadrupole_coupling_size_MHz": 47.8, "highest_NQR_line_MHz": 9.51}, "C": {"Vzz_1e21_V_per_m2": -3.99, "asymmetry": 0.04}, "N1": {"Vzz_1e21_V_per_m2": 0.94, "asymmetry": 0.12, "isotope": "14N", "quadrupole_coupling_size_MHz": 0.465, "highest_NQR_line_MHz": 0.363}, "N2": {"Vzz_1e21_V_per_m2": 1.56, "asymmetry": 0.27, "isotope": "14N", "quadrupole_coupling_size_MHz": 0.769, "highest_NQR_line_MHz": 0.629}, "Br": {"Vzz_1e21_V_per_m2": 2.19, "asymmetry": 0.06, "Vzz_axis": "along c", "isotope": "79Br", "quadrupole_coupling_size_MHz": 16.4, "highest_NQR_line_MHz": 8.19}}}, "ground_state": {"method": "r²SCAN", "program": "dft", "energy_above_hull_meV_per_atom": 0, "magnetic_order": "none"}, "notes_on_the_results": {"notes": ["By Löwdin's projections, Br's p orbital along the axis of Vzz holds 1.82 electrons, and the two across it 1.81 each on average. These counts move charge from anions to cations, so they compare only between sites with like neighbours, and to about 0.03 electron. In our tests an imbalance of under 0.2 electron followed the gradient poorly.", "Where the asymmetry is near 1, Vzz's sign and axis say little."]}, "run_times": {"this_property": ["r²SCAN single point with electric field gradients (14 atoms, 144 k-points): 26 s on 4 vCPUs (Intel Xeon).", "r²SCAN single point (14 atoms, 144 k-points): 32 s on 4 vCPUs (Intel Xeon).", "Together these used 3.9 vCPU-minutes."]}}